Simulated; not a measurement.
{"material": "amorphous SiO₂/largely crystalline HfO₂ with an oxide layer of 50% Ba and 50% W", "family": "dipole layers between amorphous silica and largely crystalline hafnia", "design": {"dopant": "Ba", "codopant": "W", "share": 50}, "added_cations_1e14_per_cm2": {"Ba": 3.63, "W": 3.63}, "method": "Learned potentials made this structure. NEP89 quenched the two films, and PET-MAD relaxed them, and then, with every mass set to 25 u, melted the middle of the stack at 5000 K, held it at 3200 K for 4.5 ps, cooled it to 1400 K in 9 ps and then to 100 K, and relaxed it. r²SCAN at 500 eV (PAW, Γ point, dipole correction) then relaxed it for up to 12 steps, towards 0.12 eV/Å. Atoms tagged 0 stayed where the potentials put them, and those tagged 2 moved as one body. The undoped stacks' and crystalline oxides' values were calculated beforehand in the DFT code, with the same PAW files. A threshold shift is the vacuum step of a blank, which is the same stack with a layer of HfO₂, less this stack's.", "check_against_measurements": "This method missed its check: for six elements, differences between mean shifts were 0.32 V off, where 0.25 was allowed and predicting no change gives 0.44. That supports a large change's direction, and not its size. The other quantities are unchecked. No measured shift was compared for Ba. No measured shift was compared for W.", "limits": "There is no silicon channel, gate metal or fixed charge, and the layer was put at the interface by hand. The potentials have no explicit long-range electrostatics. PET-MAD's energies favour large dipoles more than r²SCAN's do, so it probably exaggerates differences between layers. The slab's free faces can set its gap. The melt's height is fixed by an assumed volume for each oxide, which the added thickness mostly repeats.", "note": "This is one small glass. Its step scatters from glass to glass by 0.6 to 1.2 V, depending on the layer, so only the mean of many is a prediction. A state's shares are as the DFT code divides it among the atoms, and another division would give other shares.", "zero_of_the_shifts": "The blank only adds HfO₂ to HfO₂, which should shift nothing, yet its vacuum step lies 0.26 ± 0.05 V from that of the stack with no layer, for an unknown cause. So the zero of these shifts is unsure by about that much, and those from the blank were mostly more negative than the measured ones.", "threshold_shift_of_all_cells_V": {"mean": -0.804, "standard_error": 0.086, "cells": 128, "mean_from_the_stack_with_no_layer": -0.54}, "r2SCAN": {"vacuum_step_hafnia_less_silica_eV": -0.11, "slab_gap_eV": 3.269, "highest_filled_state_shares": {"Si": 0.0, "O": 0.95, "Hf": 0.05, "W": 0.0, "Ba": 0.0}, "lowest_empty_state_shares": {"Si": 0.0, "O": 0.4, "Hf": 0.05, "W": 0.54, "Ba": 0.01}, "threshold_shift_V": -0.742, "largest_force_left_eV_per_angstrom": 0.065, "dopants": {"Ba": {"effective_coordination_number": 5.93, "oxygen_bond_angstrom": 2.706, "share_of_its_oxygens_on_Si": 0.43, "share_of_its_oxygens_on_Hf": 0.14}, "W": {"effective_coordination_number": 3.99, "oxygen_bond_angstrom": 1.786, "share_of_its_oxygens_on_Si": 0.0, "share_of_its_oxygens_on_Hf": 0.31}}, "Si_O_Si_bridges": 46, "oxygens_on_one_Si": 4, "O_O_bonds": 0}, "structure_from_the_learned_potentials": {"cell_angstrom": [10.5, 10.5, 30.0], "elements": "Si O Si O O O O O O Si O O O O Si Si O Si O Si O O O O Si O Si Si O O Si O O Si Si Si O O O Si O Si O O O Si Si Si Si O O O O O O O O O O O Si Si O O Si O O Si O O O O O O O Hf Hf O O Hf O O O Hf O O Hf O Hf O O Hf O Hf O O Hf Hf O O Hf O O Hf O O O O Hf Hf Hf O O O O O Hf O Hf O O O O O O O O Hf Hf O O O Hf Hf Hf O O O O O O Hf Hf O O O W O O W O Ba Ba O O O Ba W O O Ba O O W O O O O", "tags": "000101000011010100011110011110011111011001010010000110010001110111100011112121111121212121212111112212112121222211122122222112111221221212221222111111111111111111111111", "positions_angstrom": [[9.522, 5.212, 6.348], [1.116, 10.161, 7.559], [8.882, 2.516, 6.341], [1.513, 10.229, 11.705], [2.77, 6.05, 5.516], [8.121, 2.636, 12.807], [8.828, 3.955, 5.564], [6.67, 3.954, 8.914], [2.35, 8.626, 5.634], [1.227, 9.735, 5.969], [9.96, 10.271, 14.079], [9.4, 5.631, 12.599], [7.623, 1.512, 6.074], [4.463, 8.278, 10.017], [9.323, 7.994, 6.288], [3.517, 4.422, 9.034], [2.025, 3.406, 5.253], [4.542, 7.228, 8.799], [2.175, 1.933, 7.304], [2.741, 0.588, 11.051], [8.539, 1.026, 10.535], [0.798, 1.926, 9.451], [2.384, 2.121, 11.488], [5.944, 7.46, 7.98], [6.15, 8.318, 6.6], [4.078, 10.394, 11.641], [9.667, 8.738, 13.83], [10.282, 7.786, 9.402], [2.816, 0.37, 9.45], [8.635, 5.38, 7.716], [1.447, 2.0, 5.847], [7.191, 9.283, 10.507], [6.249, 2.154, 10.854], [7.077, 9.248, 12.151], [9.67, 5.095, 11.155], [1.366, 3.028, 10.53], [1.71, 0.561, 5.126], [4.307, 3.076, 9.387], [5.655, 8.454, 12.403], [3.375, 7.465, 6.084], [9.518, 6.581, 5.506], [7.557, 1.655, 11.734], [7.717, 8.217, 6.18], [4.366, 5.744, 9.42], [3.365, 7.484, 7.709], [2.111, 4.739, 6.229], [1.432, 8.602, 11.662], [8.258, 4.146, 8.691], [6.875, 0.624, 7.24], [3.033, 4.495, 7.525], [9.944, 7.774, 7.794], [7.048, 0.303, 12.583], [0.348, 3.908, 11.408], [5.924, 9.937, 6.692], [8.842, 2.826, 7.939], [9.602, 9.181, 9.872], [4.935, 7.755, 5.629], [0.576, 4.932, 6.728], [10.242, 9.147, 5.6], [1.257, 8.047, 10.137], [8.33, 10.155, 9.699], [5.856, 2.648, 9.382], [5.98, 1.523, 8.233], [9.937, 6.368, 10.102], [4.324, 8.766, 11.542], [8.697, 4.217, 10.222], [8.839, 6.729, 18.079], [1.67, 0.915, 8.456], [10.326, 1.927, 5.969], [8.086, 10.448, 8.086], [2.197, 4.296, 9.946], [2.943, 8.07, 12.126], [7.069, 9.368, 20.007], [6.79, 3.997, 19.132], [1.361, 4.636, 24.87], [9.635, 8.331, 17.348], [8.366, 6.081, 23.339], [1.255, 3.531, 14.703], [8.148, 6.433, 21.128], [1.226, 10.402, 19.323], [5.869, 10.257, 15.04], [1.34, 0.979, 21.14], [6.609, 2.246, 22.864], [10.061, 2.662, 20.739], [1.355, 2.193, 24.807], [6.638, 1.272, 19.132], [3.11, 3.489, 24.446], [10.007, 9.269, 19.236], [6.611, 3.496, 24.45], [3.338, 9.115, 15.462], [4.864, 9.887, 24.866], [3.126, 2.196, 20.759], [10.108, 7.488, 22.849], [3.098, 7.379, 20.784], [10.109, 1.401, 19.172], [2.121, 8.835, 19.941], [8.24, 5.369, 19.461], [5.139, 10.369, 19.547], [6.614, 10.216, 23.053], [8.367, 9.893, 24.864], [6.688, 2.573, 20.702], [3.114, 4.96, 23.054], [3.191, 5.919, 19.335], [6.493, 7.634, 20.789], [10.111, 10.215, 23.042], [9.979, 4.343, 19.34], [3.109, 2.238, 22.858], [3.212, 0.84, 19.219], [4.864, 0.83, 23.344], [10.114, 8.742, 24.432], [1.362, 0.827, 23.331], [10.103, 2.242, 22.852], [4.696, 8.738, 20.62], [1.607, 3.487, 20.437], [6.39, 6.539, 19.11], [8.362, 2.2, 24.816], [4.864, 6.078, 23.343], [6.383, 3.476, 15.392], [3.116, 8.741, 24.436], [6.624, 7.494, 22.857], [3.118, 7.487, 22.854], [3.116, 10.212, 23.046], [4.858, 4.639, 24.874], [1.065, 6.911, 17.937], [4.949, 1.078, 21.231], [1.364, 7.445, 24.802], [4.678, 3.489, 20.453], [1.278, 5.239, 19.349], [8.444, 0.115, 19.204], [8.374, 7.45, 24.814], [6.613, 4.966, 23.06], [8.237, 8.465, 12.986], [8.362, 0.834, 23.338], [1.363, 6.073, 23.335], [5.021, 5.084, 19.212], [4.857, 2.196, 24.82], [8.39, 1.165, 21.132], [4.869, 7.446, 24.812], [8.363, 4.644, 24.871], [10.113, 4.96, 23.05], [4.913, 6.239, 21.225], [6.619, 8.743, 24.442], [10.11, 3.49, 24.442], [1.365, 9.887, 24.857], [4.528, 4.478, 17.352], [5.3, 9.697, 17.673], [5.114, 9.02, 15.997], [9.575, 7.913, 15.248], [1.552, 4.151, 17.551], [2.209, 7.798, 16.786], [9.361, 4.208, 16.127], [7.784, 5.705, 14.507], [1.864, 5.52, 13.208], [8.341, 3.695, 21.055], [8.388, 9.882, 17.313], [3.772, 2.227, 15.592], [1.826, 0.659, 14.63], [4.659, 3.743, 15.693], [1.907, 6.853, 15.351], [5.993, 7.552, 15.614], [8.042, 1.317, 15.09], [1.399, 6.239, 21.141], [4.107, 4.854, 14.435], [0.455, 3.465, 16.285], [0.208, 1.724, 16.456], [1.207, 9.389, 17.138], [0.395, 8.118, 12.806], [3.82, 7.54, 17.414]]}, "structure_after_r2SCAN": {"cell_angstrom": [10.5, 10.5, 30.0], "elements": "Si O Si O O O O O O Si O O O O Si Si O Si O Si O O O O Si O Si Si O O Si O O Si Si Si O O O Si O Si O O O Si Si Si Si O O O O O O O O O O O Si Si O O Si O O Si O O O O O O O Hf Hf O O Hf O O O Hf O O Hf O Hf O O Hf O Hf O O Hf Hf O O Hf O O Hf O O O O Hf Hf Hf O O O O O Hf O Hf O O O O O O O O Hf Hf O O O Hf Hf Hf O O O O O O Hf Hf O O O W O O W O Ba Ba O O O Ba W O O Ba O O W O O O O", "tags": "000101000011010100011110011110011111011001010010000110010001110111100011112121111121212121212111112212112121222211122122222112111221221212221222111111111111111111111111", "positions_angstrom": [[9.522, 5.212, 6.348], [1.116, 10.161, 7.559], [8.882, 2.516, 6.341], [1.499, 10.215, 11.631], [2.77, 6.05, 5.516], [8.109, 2.614, 12.789], [8.828, 3.955, 5.564], [6.67, 3.954, 8.914], [2.35, 8.626, 5.634], [1.227, 9.735, 5.969], [9.86, 10.184, 13.941], [9.396, 5.628, 12.576], [7.623, 1.512, 6.074], [4.44, 8.31, 9.976], [9.323, 7.994, 6.288], [3.51, 4.422, 9.036], [2.025, 3.406, 5.253], [4.542, 7.228, 8.799], [2.175, 1.933, 7.304], [2.743, 0.588, 11.029], [8.542, 1.01, 10.519], [0.781, 1.912, 9.435], [2.377, 2.114, 11.466], [5.944, 7.46, 7.98], [6.15, 8.318, 6.6], [4.066, 10.393, 11.634], [9.604, 8.648, 13.679], [10.28, 7.771, 9.397], [2.839, 0.389, 9.427], [8.635, 5.38, 7.716], [1.447, 2.0, 5.847], [7.136, 9.292, 10.428], [6.248, 2.141, 10.841], [7.038, 9.219, 12.072], [9.671, 5.083, 11.147], [1.35, 3.009, 10.517], [1.71, 0.561, 5.126], [4.309, 3.084, 9.383], [5.626, 8.42, 12.339], [3.375, 7.465, 6.084], [9.518, 6.581, 5.506], [7.555, 1.63, 11.716], [7.717, 8.217, 6.18], [4.351, 5.75, 9.43], [3.365, 7.484, 7.709], [2.111, 4.739, 6.229], [1.422, 8.588, 11.593], [8.258, 4.146, 8.691], [6.875, 0.624, 7.24], [3.033, 4.495, 7.525], [9.944, 7.774, 7.794], [7.038, 0.265, 12.527], [0.323, 3.872, 11.388], [5.924, 9.937, 6.692], [8.842, 2.826, 7.939], [9.58, 9.15, 9.883], [4.935, 7.755, 5.629], [0.576, 4.932, 6.728], [10.242, 9.147, 5.6], [1.274, 8.051, 10.059], [8.324, 10.143, 9.688], [5.855, 2.648, 9.38], [5.98, 1.523, 8.233], [9.976, 6.339, 10.082], [4.298, 8.769, 11.508], [8.689, 4.22, 10.215], [8.572, 6.575, 17.737], [1.67, 0.915, 8.456], [10.326, 1.927, 5.969], [8.086, 10.448, 8.086], [2.184, 4.283, 9.938], [2.924, 8.059, 12.072], [6.808, 9.267, 19.744], [6.488, 3.883, 18.812], [1.079, 4.555, 24.547], [9.43, 8.191, 17.138], [8.084, 6.0, 23.017], [1.237, 3.451, 14.495], [7.882, 6.326, 20.802], [0.981, 10.322, 18.988], [5.788, 10.042, 14.801], [1.074, 0.893, 20.809], [6.327, 2.164, 22.541], [9.788, 2.564, 20.42], [1.072, 2.112, 24.484], [6.378, 1.156, 18.816], [2.828, 3.407, 24.123], [9.768, 9.158, 18.98], [6.329, 3.414, 24.127], [3.183, 8.975, 15.22], [4.582, 9.806, 24.543], [2.843, 2.115, 20.444], [9.826, 7.407, 22.526], [2.837, 7.302, 20.47], [9.829, 1.3, 18.857], [1.892, 8.761, 19.594], [7.949, 5.234, 19.156], [4.86, 10.276, 19.247], [6.332, 10.134, 22.73], [8.085, 9.812, 24.541], [6.396, 2.47, 20.378], [2.832, 4.878, 22.731], [2.898, 5.81, 19.054], [6.226, 7.525, 20.474], [9.829, 10.133, 22.72], [9.709, 4.235, 19.02], [2.827, 2.157, 22.535], [2.956, 0.768, 18.885], [4.582, 0.749, 23.021], [9.832, 8.661, 24.109], [1.08, 0.746, 23.008], [9.821, 2.161, 22.53], [4.436, 8.641, 20.306], [1.321, 3.417, 20.166], [6.128, 6.429, 18.793], [8.08, 2.119, 24.493], [4.582, 5.997, 23.02], [6.336, 3.343, 15.329], [2.834, 8.66, 24.113], [6.342, 7.412, 22.535], [2.836, 7.406, 22.531], [2.834, 10.13, 22.723], [4.576, 4.558, 24.551], [0.794, 6.864, 17.671], [4.669, 0.994, 20.91], [1.082, 7.364, 24.479], [4.389, 3.401, 20.14], [0.98, 5.172, 19.101], [8.184, -0.012, 18.945], [8.092, 7.368, 24.492], [6.331, 4.885, 22.738], [8.201, 8.381, 12.816], [8.08, 0.753, 23.015], [1.081, 5.992, 23.013], [4.733, 5.0, 18.911], [4.575, 2.115, 24.497], [8.116, 1.07, 20.821], [4.587, 7.365, 24.49], [8.081, 4.562, 24.548], [9.831, 4.879, 22.727], [4.639, 6.144, 20.897], [6.337, 8.662, 24.119], [9.828, 3.408, 24.119], [1.083, 9.806, 24.534], [4.26, 4.384, 17.037], [5.122, 9.536, 17.412], [4.96, 8.851, 15.749], [9.479, 7.794, 15.062], [1.403, 4.08, 17.332], [2.008, 7.719, 16.552], [9.258, 4.084, 15.861], [7.684, 5.598, 14.422], [1.951, 5.45, 13.029], [8.055, 3.59, 20.715], [8.168, 9.749, 17.048], [3.775, 2.012, 15.361], [1.722, 0.567, 14.49], [4.588, 3.569, 15.452], [1.751, 6.719, 15.141], [5.784, 7.338, 15.41], [7.951, 1.194, 15.054], [1.113, 6.195, 20.84], [4.137, 4.605, 14.086], [0.365, 3.382, 16.041], [0.14, 1.638, 16.247], [1.028, 9.339, 16.87], [0.365, 8.075, 12.686], [3.585, 7.423, 17.233]]}, "run_times": ["melt and quench of 2 cells with the learned potential PET-MAD, 64 runs (168 atoms): 2,217 to 6,016 s each on 4 vCPUs (AMD EPYC, Intel Xeon).", "r²SCAN relaxation, 128 runs (168 atoms): 144 to 1,282 s each on 16 vCPUs (AMD EPYC, Intel Xeon).", "HSE06 single point, 4 runs (168 atoms): 447 to 1,241 s each on 16 vCPUs (AMD EPYC, Intel Xeon)."]}